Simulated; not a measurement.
{"film": "amorphous In–Ga–Zn oxide (In:Ga:Zn = 5:1:3)", "defect": "one added H", "method": "Plane-wave PAW DFT in VASP 6.6.1, with the potentials In_d, Ga_d_GW, Zn, O and H, at 450 eV, in a periodic amorphous cell of about 72 metal atoms, made self-consistent at the one k-point (¼, ¼, ¼). Each run begins with a rough one in PBEsol, which in a charged cell gives a BRMIX warning, as it starts from neutral atoms. Every run is a single point at a structure that r²SCAN relaxed in our DFT code, in a cell that a learned potential had quenched. A defect's structure is a minimum from a search about one site. It needn't be the lowest there, nor its charge the stable one. The cell has one defect for about 100 O, and a uniform background cancels any charge. Its O are matched to the perfect film's by the least movement, which also names any vacant site, and a distance from the defect is from the nearest of that site and its H. r²SCAN and LAK are meta-GGAs, and HSE06 is a screened hybrid. A shift is a core electron's binding energy, as XPS sees it, less its element's mean in the perfect cell. An initial-state shift has no hole, and is that of the depth of r²SCAN's 1s level, for the metals too. A shift with the hole comes from the cost in total energy of taking an electron from one atom's O 1s, In 3d, Ga 2p or Zn 2p shell and out of the cell, while the valence electrons relax, without spin, and the atoms and the other core electrons are held. That cost less the 1s level's depth is set against its mean over eight O, or two atoms of that metal, drawn at random from the perfect cell, and the difference is added to the initial-state shift. A defect's cell is aligned with the perfect one on the levels of the half of the atoms that lie furthest from the defect. The atoms described are any hydroxyl's O, the nearest metal to any H on metal and, where electrons are trapped, the nearby metal or pair of metals whose spheres gain most s electrons in r²SCAN. Beside an H, those must also match the metals that hold the electrons in our DFT code. If that leaves no O or no metal, the most changed one is added, which is that within 4 Å whose 1s level the defect moves most, up or down. In, Ga and Zn count as bonded to O within 2.65, 2.35 and 2.5 Å, and to H within 2.45, 2.2 and 2.25, and H to O within 1.3.", "film's_making": "The film is modelled by 6 cubic, periodic and stoichiometric cells of 168 atoms, with no surface and no hydrogen of their own. A learned potential cooled each from a melt, at 10 K/ps from 1,900 to 700 K, at no pressure. 2 more of this film's cells were dropped for beginning to crystallise. r²SCAN relaxed the cells to zero pressure, though a cube keeps a shear stress of about 1 GPa, and aged them: it put a vacancy (neutral, and +2) or a proton at each O, or a hydride beside each metal atom, relaxed, undid that and relaxed again, and kept any form that was over 0.04 eV lower with no O–O or metal–metal bond. A wider search can still find lower ones. A sputtered or ALD film isn't made so, and its structure may differ.", "known_errors": "An initial-state shift can have the wrong sign beside a defect: in our first 450 or so defects, r²SCAN's hole added 0.4 to 1.0 eV at a hydroxyl, and took 0.3 to 1.0 eV from a metal with trapped electrons, 0.2 ± 0.1 from a hydride's metal and 0.1 ± 0.2 from an O beside a vacancy. Beside a charged defect that was alone, with no free carriers, the shifts would be roughly 0.2 eV higher for each positive charge and lower for each negative one, which can be 100% of them, and that isn't added. The few drawn atoms leave the zero of the shifts with a hole unsure by about 0.04 eV, or 8% of a shift of 0.5 eV. In five defects' cells, a cutoff of 600 eV or four k-points moved r²SCAN's shifts by at most 0.01 eV, or 2% of their mean size. Between gases, such shifts were within about 5% of those of PySCF with all electrons, though each metal had only two or three gases. No larger cell was tried, and no second code has repeated a film.", "lab_check": "Against hydroxyls' measured O 1s shifts in eight crystalline hydroxides and oxyhydroxides, r²SCAN's were 14% (0.16 eV) off on average, mostly too small, which passes our bar of 25%. LAK's and HSE06's were 12% off. In amorphous InGaZnO₄, ZnGa₂O₄ and ZnAl₂O₄, seven separations of O 1s from a metal's line, less the same in that metal's own oxide, were 92% (0.23 eV) off in r²SCAN, which misses that bar, though the sources themselves scatter by 0.1 to 0.3 eV. The shifts of metal–metal bonds in GaSe and InSe had the right sign and were 33% too small, but are too few for a test. No shift at a vacancy or a hydride was checked.", "series": "XPS shifts: added H atoms in amorphous In–Ga–Zn oxide (In:Ga:Zn = 5:1:3)", "cell": {"name": "cell 4, site 84", "atoms_with_no_defect": "In40 Ga8 Zn24 O96", "side_Å": 13.02, "film's_density_g/cm³": 6.31}, "charge": "−1", "hydrogen_is": "H on metal", "atoms_within_4_Å_of_the_defect_or_described_below,_by_their_numbers_in_this_cell,_xyz_in_Å": "H 168: 0.00 0.00 0.00; Zn 64: -0.98 0.13 -1.29; Zn 68: 0.32 -0.77 1.44; O 78: 2.07 0.48 -1.30; O 130: -1.12 0.42 2.28; O 119: -1.86 1.82 -0.74; O 99: 0.84 -2.42 -0.99; O 84: 2.24 -0.38 1.67; O 134: 0.65 2.68 0.80; Zn 52: -1.04 -2.73 -0.28; In 4: 2.47 1.54 0.40; O 76: -2.27 -1.38 -1.28; O 120: -0.92 -2.31 1.60; Ga 43: 2.24 -1.33 -1.42; In 24: -1.41 2.29 1.30; O 144: -0.15 0.15 -3.10; Zn 63: 1.14 1.55 -2.64", "about_this_form": ["This form came from a search for H on metal, which usually isn't the lowest at this charge: in r²SCAN a hydroxyl beside a metal–metal bond is often lower."], "atoms": [{"line": "O 1s of atom 78", "is": "the most changed O within 4 Å", "neighbours_(and_how_many_O_each_metal_has)": "Ga at 1.83 Å (4 O), Zn at 1.95 Å (4 O), In at 2.04 Å (6 O)", "from_the_defect_Å": 2.49, "in_the_perfect_film": "Ga at 1.90 Å (4 O), Zn at 2.05 Å (4 O), In at 2.12 Å (6 O), Zn at 2.24 Å (4 O)", "moved_from_there_Å": 0.81, "initial-state_shift_in_r²SCAN_eV": -0.63, "of_which_the_change_from_the_perfect_film_eV": -0.89, "shift_with_the_hole_eV": {"r²SCAN": -0.41, "LAK": -0.42, "HSE06": -0.43}}, {"line": "Zn 2p of atom 64", "is": "the nearest metal to an H on metal", "neighbours": "O at 1.98, 1.99 and 1.99 Å; H at 1.63 Å; nearest metal Zn at 2.86 Å", "from_the_defect_Å": 1.63, "in_the_perfect_film": "O at 1.94, 1.98, 1.98 and 2.24 Å; nearest metal Zn at 2.73 Å", "moved_from_there_Å": 0.12, "initial-state_shift_in_r²SCAN_eV": 0.19, "of_which_the_change_from_the_perfect_film_eV": -0.1, "shift_with_the_hole_eV": {"r²SCAN": -0.11, "LAK": -0.15, "HSE06": -0.16}}], "other_atoms_within_4_Å": {"columns": "the atom (and its neighbours), its distance from the defect in Å, its initial-state shift in r²SCAN, and the change in that from the perfect film, in eV", "rows": ["Zn 68 (3 O and 1 H, was 4 O) 1.66 0.32 -0.33", "O 130 (In2Zn2) 2.58 0.18 0.07", "O 119 (In3Zn) 2.71 0.18 0.07", "O 99 (GaZn2) 2.74 -0.73 -0.11", "O 84 (In2Zn2) 2.82 -0.04 -0.11", "O 134 (In4) 2.87 0.18 0.20", "Zn 52 (4 O) 2.94 -0.38 0.02", "In 4 (6 O) 2.94 -0.29 -0.09", "O 76 (InZn3) 2.95 0.09 -0.05", "O 120 (GaZn2, was InGaZn2) 2.96 0.17 -0.33", "Ga 43 (4 O) 2.97 -0.44 -0.29", "In 24 (5 O, was 6 O) 2.99 -0.04 0.22", "O 144 (GaZn2) 3.10 -0.27 0.07", "Zn 63 (4 O) 3.27 -0.30 -0.26"]}, "initial-state_shifts_in_r²SCAN_of_the_cell's_96_O": {"mean_change_from_the_perfect_film_of_the_9_within_4_Å_eV": -0.12, "greatest_eV": {"here": 0.97, "at_the_same_sites_in_the_perfect_film": 0.92}, "number_over_+0.8_eV": {"here": 1, "at_the_same_sites_in_the_perfect_film": 1}}, "rough_addition_to_the_shifts_beside_the_defect_if_it_were_alone,_with_no_background_or_free_carriers,_as_a_point_charge_in_the_film's_calculated_static_permittivity_eV": -0.18, "mean_seconds_for_one_hole_on_16_vCPUs,_with_the_last_two_starting_from_r²SCAN's_orbitals": {"the start in PBEsol": 218, "r²SCAN": 391, "LAK": 502, "HSE06": 2234}, "run_times": ["r²SCAN ground state, with core levels and field gradients, in VASP, 2 runs (168 to 169 atoms): 646 to 706 s each on 16 vCPUs (AMD EPYC, Intel Xeon).", "single points with a core hole in r²SCAN, then LAK, then HSE06, in VASP, 2 runs (169 atoms): 2,642 to 4,052 s each on 16 vCPUs (AMD EPYC, Intel Xeon).", "LAK ground state, with core levels and field gradients, in VASP (169 atoms): 612 s on 16 vCPUs (Intel Xeon).", "HSE06 ground state, with core levels and field gradients, in VASP (169 atoms): 3,132 s on 16 vCPUs (AMD EPYC)."]}